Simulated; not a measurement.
{"formula": "HfO2", "space_group": "P4_2/nmc", "property": "point defect", "of": {"defect": "interstitial N"}, "method": {"name": "DD-RSH-CAM supercell at one k-point, with the atoms relaxed from where r²SCAN left them after a search in PBEsol, and corrected for its size", "program": "VASP 6.6.1, with our DFT code for the band gap and the permittivities, and pydefect 0.10.1 for the correction", "known_error": "This sort of defect wasn't checked systematically, but donors' levels deeper than 0.1 eV were 0.4 eV from measured ones on average, and anion vacancies' 0.2 eV; those tests had no relaxation in the hybrid. This method failed a later check on impurities of many sorts, though it would have passed without the cases in Ge. It missed 6 of 24 measured levels, and we allowed at most a fifth. With each missed one put at a band edge, it was off by 19% of the gap on average, and a guess of mid-gap by 28%. That leaves out 82 more, which it hadn't settled or hadn't been run for. Of the 17 in hosts other than Ge it missed 3, and was off by 14%, against that guess's 25%."}, "notes": ["Charges from +5 to −3 were calculated, in a supercell of 60 atoms whose images lie 9.5 Å apart. There, at one mean-value k-point, away from Γ, VASP relaxed 29 defect structures with PBEsol, and then, with r²SCAN, the best at each charge that the defect held. A relaxation stops, often at its first step in the second functional, once it is predicted to gain under 4 meV more in the first or 8 meV in the second, and that gain is counted. One that runs out of steps may have up to 50 meV left. The size correction (after Kumagai and Oba) uses a static permittivity of 17 to 174 by axis.", "Each charge's spin was chosen at a k-point that splits degenerate levels, and in PBEsol unless another came close there, so a higher one may be the true one. Only its likeliest places were calculated, so a lower one may have been missed. Only the nearest neighbours are listed, so longer bonds may be left out.", "The remaining notes are on the crystal's structure and ground state.", "The gap in r²SCAN is typically 20 to 30% too narrow, by our tests."], "caution": "Some of these results are doubtful; see the notes after them.", "structure": {"origin_choice": 2, "cell": {"a": 3.577, "c": 5.203}, "sites": [["Hf", "2a", 0.75, 0.25, 0.75], ["O", "4d", 0.25, 0.25, 0.0539]], "relaxed_in": "r²SCAN", "starting_structure": "a calculated one from the Materials Project"}, "values": {"stable_charges": null, "transition_levels": null}, "ground_state": {"method": "r²SCAN", "program": "our DFT code", "energy_above_hull_meV_per_atom": 48, "magnetic_order": "none"}, "notes_on_the_results": {"notes": ["The defect's levels aren't settled, since at a charge of −3 the whole cell rearranged. Started from the same rearrangement, the perfect supercell gains nothing that matters in PBEsol, so the rearrangement is the defect's own, and reaches too far for this cell. The study goes on without counting those runs of the defect, so none of the numbers below is settled. That leaves no calculated state at a charge of −3, though one there may be stable. It may lie far lower, so any formation energy below may be far too high, and any charge beyond those that were calculated is a guess.", "VASP then relaxed the perfect cell and nine of the defect's structures in DD-RSH-CAM, on the same lattice. The perfect cell's atoms moved by up to 0.02 Å, which gained 0.03 eV, and the defect's structures were given the same moves beforehand. The valence-band top is the perfect cell's highest level, moved by r²SCAN's step from its k-point to the true top. The gap of 7.40 eV is DD-RSH-CAM's by our DFT code on r²SCAN's structure, plus the 0.03 eV by which relaxing widened it at the cell's k-point. These values leave out spin–orbit coupling, which hardly changes the ground state's gap. DD-RSH-CAM's share of exact exchange falls from 100% at short range to 21% at long range, which is the inverse of the crystal's electronic permittivity, and is half way between at 0.3 Å. Where a band edge is made of d levels whose shell isn't full, DD-RSH-CAM's gap can be far too wide: by 1 to 3 eV in the monoxides from MnO to NiO (Liu et al., 2020, J. Phys.: Condens. Matter 32, 015502). In our tests it is 0.7 eV too wide in TiO₂, whose shell is empty, and in LiCoO₂, whose cobalt has no moment, it is 6.5 eV where HSE06 gives 4.2.", "As the Fermi level rises through the gap, the defect's charge goes from +5 to +3, then +1, then 0, then −1, then −2. (+5/+3) lies 2.58 eV above the valence-band top and 4.81 eV below the conduction-band bottom. It takes more than one electron at once (negative U), and there the charge +4 lies 0.53 eV higher. (+3/+1) lies 2.87 eV above the valence-band top and 4.53 eV below the conduction-band bottom. It takes more than one electron at once (negative U), and there the charge +2 lies 0.17 eV higher. (+1/0) lies 2.98 eV above the valence-band top and 4.42 eV below the conduction-band bottom. (0/−1) lies 3.23 eV above the valence-band top and 4.17 eV below the conduction-band bottom. (−1/−2) lies 4.76 eV above the valence-band top and 2.63 eV below the conduction-band bottom.", "Counting from the valence-band top, the study from r²SCAN's energies, in HSE06's gap of 6.4 eV, has (+5/+3) at 1.70 eV; (+3/+1) at 1.98 eV; (+1/0) at 2.25 eV; (0/−1) at 2.49 eV; (−1/−2) at 3.98 eV. That puts (+5/+3) 4.67 eV, (+3/+1) 4.39 eV, (+1/0) 4.12 eV, (0/−1) 3.88 eV and (−1/−2) 2.39 eV below HSE06's conduction-band bottom.", "At a charge of −2, with one unpaired electron and 83% of the atoms' spin on one N and one O, it has 3 O at 2.07 to 2.45 Å and 3 Hf at 2.09 Å, and one O atom has moved 1.1 Å away from it. At a charge of −1, it has 1 O at 1.46 Å, and one O atom has moved 0.9 Å away from it. At a charge of 0, with one unpaired electron and 79% of the atoms' spin on one N and one O, it has 1 O at 1.33 Å, and one O atom has moved 0.9 Å away from it. At a charge of +1, it has 2 O at 1.39 to 1.49 Å, and one O atom has moved 0.8 Å off its site. At a charge of +3, it has 3 O at 1.36 to 1.39 Å, and one O atom has moved 0.9 Å towards it.", "The defect's own relaxation in DD-RSH-CAM gained 0.12 eV at +5, 0.15 eV at +4, 0.11 eV at +3, 0.14 eV at +2, 0.09 eV at +1, 0.07 eV at 0, 0.07 eV at −1 and 0.07 eV at −2.", "At a charge of 0 the defect can capture an electron from the conduction-band bottom, which frees 4.17 eV. Its luminescence isn't settled, since its levels aren't, so these numbers are only for information. The atoms then move, by 8.2 amu^½ Å in mass-weighted distance, and give 1.56 eV to phonons, so the emission peaks at 2.61 eV. Of that relaxation, 0.43 eV is the correction for the cell's size, mostly for the ions' polarisation beyond it. The motion and its forces are only those within the cell. By the forces that set off that motion, the phonons' mean energy is 77 meV, and so the Huang–Rhys factor is 20. That makes the band 0.81 eV wide at half its height in the cold, and 0.86 eV at 300 K. The two states' parabolas cross 1.1 eV up, which is the classical barrier to capture without light. Any error in DD-RSH-CAM's gap passes into these energies.", "At a charge of −3 at least one starting structure didn't settle, or rearranged the whole cell, and is left out. At a charge of +5 the correction for the cell's size is 1.1 eV. It takes the charge as a point, and hasn't been tested here at so high a charge, so what rests on that state is less sure than usual.", "These further numbers aren't settled. A state at a charge of −3 isn't counted, since the whole cell rearranged before the hybrid's own relaxation. If it is counted, then by DD-RSH-CAM's own states, at +5, +4, +3, +2, +1, 0, −1, −2 and −3, (−1/−3) lies 3.45 eV below the conduction-band bottom.", "No functional gave this defect settled charges or levels, so there are none to compare.", "The remaining notes are on the crystal's structure and ground state.", "The crystal lies 48 meV per atom above another structure of this formula, a measured one (COD 1528988) in space group P2_1/c."]}, "run_times": {"this_property": ["Our DFT code, r²SCAN DFPT permittivity and Born charges with their ground state (6 atoms, 150 k-points, further k-points of its own for the field's response): 22 s on 4 vCPUs (Intel Xeon).", "Our DFT code, RPA@r²SCAN dielectric matrix at one q-point with its ground state (6 atoms, 8 k-points, 597 empty bands, 150 eV screening cutoff): 4 s on 4 vCPUs (AMD EPYC).", "Our DFT code, DD-RSH-CAM single point (6 atoms, 72 k-points): 6 s on 16 vCPUs (AMD EPYC).", "Our DFT code, DD-RSH-CAM's screened stand-in single point with band energies (6 atoms, 72 k-points, bands at 3 k-points): 11 s on 16 vCPUs (AMD EPYC).", "Our DFT code, r²SCAN single point (6 atoms, 150 k-points): 5 s on 4 vCPUs (AMD EPYC).", "Our DFT code, HSE06 single point with band energies (6 atoms, 72 k-points, bands at 3 k-points): 16 s on 16 vCPUs (AMD EPYC).", "Our DFT code, r²SCAN single point with band energies (6 atoms, 256 k-points, bands at 4 k-points): 7 s on 4 vCPUs (AMD EPYC).", "Our DFT code, r²SCAN DFPT Γ-point phonons, permittivity and Born charges with their ground state (6 atoms, 150 k-points, further k-points of its own for the field's response): 28 s on 4 vCPUs (AMD EPYC).", "pydefect, finite-size charge corrections, 46 runs: 2 to 4 s each on 4 vCPUs, summing to 1.9 min.", "Its runs, timed or not, include those on the perfect crystal, and the semilocal search for the defect's structures."]}}